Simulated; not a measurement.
{"formula": "FeCoP2", "space_group": "P2_1/m", "property": "relaxed structure and formation energy", "method": {"name": "r²SCAN", "program": "dft", "known_error": "On compounds other than oxides and halides in our tests, it missed measured formation enthalpies by 0.06 eV per atom and volumes by 1.6% on average. Its competing phases and elements may have used any of our builds. Put on one zero, their energies agreed within 0.13 meV per atom in nine of ten, but about one magnetic run in fifty ended in another state."}, "notes": ["A learned potential took the relaxation's first steps, and DFT finished it. No distortion of lower symmetry was looked for, except any that an order of spins or orbitals brings, so the crystal may be unstable against one.", "The hull is built from a list of measured and predicted phases of these elements, in the same method. Most of those were relaxed by a learned potential and then loosely by DFT, which in a few left the potential's cell as it was.", "In our tests the cohesive energies of 22 transition metals missed by 0.4 eV per atom on average, and a compound carries its elements' errors in proportion.", "The states at the Fermi level are averaged over about 0.1 eV.", "A label such as P1 counts that element's sites, in the structure's order.", "r²SCAN puts the magnetic metals Cr, Fe and Co too low in energy beside many of their compounds, so one that has been made can seem unstable, most of all where that element is among its competing phases. In our tests, the formation energies of CoSb, Co₂P, Zr₂Co, HfCo₂, FeGe, FeSi and Cr₃Si lay about 0.1 to 0.2 eV per atom above measured ones, but those of Pt's alloys with Cr or Fe (CrPt₃, FePt, FePt₃ and Fe₃Pt) lay about as far below."], "structure": {"cell": {"a": 4.986, "b": 3.214, "c": 5.582, "beta": 90.13}, "sites": [["Fe", "2e", -0.0018, 0.25, 0.2981], ["Co", "2e", 0.4978, 0.25, 0.2037], ["P", "2e", 0.183, 0.25, 0.924], ["P", "2e", 0.6971, 0.25, 0.5794]], "relaxed_in": "r²SCAN", "before_relaxation": {"source": "a calculated one from the Open Quantum Materials Database", "space_group": "P2_1/m", "cell": {"a": 5.019, "b": 3.209, "c": 5.619, "beta": 90.12}, "sites": [["Fe", "2e", 0.0006, 0.25, 0.2987], ["Co", "2e", 0.501, 0.25, 0.2024], ["P", "2e", 0.1841, 0.25, 0.9238], ["P", "2e", 0.6974, 0.25, 0.5795]]}}, "values": {"formation_energy_eV_per_atom": -0.475, "energy_above_hull_meV_per_atom": 5, "cohesive_energy_eV_per_atom": 4.52, "band_gap_eV": 0.0, "states_at_fermi_level_per_eV_per_atom": 0.23, "unenhanced_sommerfeld_coefficient_mJ_per_K2_per_mol_of_atoms": 0.54, "density_g_per_cm3": 6.56, "volume_Å3_per_atom": 11.18, "magnetic_order": "none", "dimensions_of_bonding": 3, "is_polar": false, "nearest_neighbours_Å": {"Fe–P": 2.18, "Co–P": 2.21}, "neighbours": {"Fe": "6 P at 2.18 to 2.31 Å, 2 Co at 2.55 Å and 2 Fe at 2.77 Å [FeP₆ octahedron, angles 70 to 104°]", "Co": "6 P at 2.21 to 2.37 Å, 2 Fe at 2.55 Å and 2 Co at 2.78 Å [CoP₆ octahedron, angles 72 to 105°]", "P1": "3 Co (1 at 2.21 and 2 at 2.37 Å), 3 Fe (2 at 2.22 and 1 at 2.28 Å) and 2 P at 2.58 Å", "P2": "3 Fe (1 at 2.18 and 2 at 2.31 Å) and 3 Co (2 at 2.24 and 1 at 2.32 Å)"}, "lowest_mixture_of_other_formulas": [{"formula": "FeCo3P4", "space_group": "Pm", "share_of_atoms": 0.667, "formation_energy_eV_per_atom": -0.496, "structure_is_from": "OQMD"}, {"formula": "FeP", "space_group": "Pnma", "share_of_atoms": 0.333, "formation_energy_eV_per_atom": -0.45, "structure_is_from": "the Materials Project"}], "energy_above_that_mixture_meV_per_atom": 5}, "notes_on_the_results": {"notes": ["Through its 6 P, Fe shares faces with 2 Co, edges with 6 Fe, and corners with 12 Co. Through its 6 P, Co shares faces with 2 Fe, edges with 6 Co, and corners with 12 Fe.", "The formation energy is relative to ferromagnetic bcc Fe, ferromagnetic fcc Co (lower in r²SCAN than its usual form) and black P (measured enthalpies usually start from red P or else from white P, which lies higher).", "Another structure of this formula, one built by analogy with a form of MnCoP₂, in space group Pmc2_1, is level with the crystal, and has nearly the same volume.", "This is the lowest state found from 15 collinear starts. With the two compared states relaxed and with the full k-points, this state lies 30 meV per Fe below parallel spins. Of the final runs with clear moments, the lowest is antiferromagnetic, with moments of up to 1.1 μB, and lies 14.6 meV per Fe above the ground state.", "Its electrons could fill whole bands, but these overlap the next by at least 1.43 eV."]}, "run_times": {"relaxation_and_ground_state": ["The learned potential PET-OMat, first guess at the structure, which DFT may not use (8 atoms): 12 s on 4 vCPUs (AMD EPYC).", "r²SCAN single point, 19 runs (8 atoms): from 9 s (384 k-points, light settings) to 57 s (360 k-points, spin-polarised, light settings) on 4 vCPUs, summing to 8.9 min.", "r²SCAN single point, 21 runs: from 8 s (16 atoms, 180 k-points, spin-polarised, light settings) to 31 s (8 atoms, 924 k-points, spin-polarised) on 16 vCPUs, summing to 5.2 min.", "r²SCAN relaxation, 4 runs (8 atoms): from 10 s (420 k-points, 6 steps) to 28 s (400 k-points, spin-polarised, 8 steps) on 16 vCPUs (AMD EPYC), summing to 82 s.", "r²SCAN single point with band energies (8 atoms, 480 k-points, bands at 639 k-points): 11 s on 16 vCPUs (AMD EPYC).", "Together these used 2.4 vCPU-hours."]}}